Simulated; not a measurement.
{"formula": "YAuO3", "space_group": "Pbcm", "property": "lattice thermal conductivity", "of": {"temperature_K": 300}, "method": {"name": "harmonic phonons by finite displacements in r²SCAN", "program": "Our DFT code for the forces and phonopy 4.13 for the interpolation, with our own scripts for the force constants and sums", "known_error": "In our tests of r²SCAN, 11 of 136 crystals with a measured structure had an imaginary mode, and in 7 crystals whose lowest mode was at 20i to 73i cm⁻¹, VASP's lay within 9 cm⁻¹ of it."}, "notes": ["Wavevectors q are in the reciprocal axes of the conventional cell.", "The values leave out spin–orbit coupling.", "The remaining notes are on the crystal's structure and ground state.", "In our tests on compounds of Rh, Ir, Pd, Pt or Au with oxygen or a halogen, the gap in r²SCAN was typically 30 to 50% narrower than HSE06's, which may itself be too wide."], "caution": "Some of these results are doubtful; see the notes after them.", "structure": {"cell": {"a": 3.788, "b": 12.748, "c": 5.537}, "sites": [["Y", "4d", 0.2372, 0.0765, 0.25], ["Au", "4d", 0.4426, 0.8305, 0.25], ["O", "4c", 0.2939, 0.25, 0], ["O", "8e", 0.2443, 0.5758, 0.0003]], "relaxed_in": "r²SCAN", "starting_structure": "a calculated one from the Alexandria database"}, "values": {"conductivity_W_per_m_K": null}, "ground_state": {"method": "r²SCAN", "program": "our DFT code", "energy_above_hull_meV_per_atom": 0, "magnetic_order": "none"}, "notes_on_the_results": {"notes": ["No conductivity was calculated, since the Boltzmann equation needs every phonon to be real.", "There are imaginary modes at 1 of the 8 wavevectors that were calculated. The lowest calculated mode is 19i cm⁻¹ at q = (1/2, 0, 0). It has 58% of its kinetic energy on O and 41% on Au. O moves furthest. So the crystal would probably distort at 0 K, unless zero-point motion prevents it. Heat can make such a structure stable, which harmonic phonons can't show."]}, "run_times": {"this_property": ["Our DFT code, r²SCAN single point (20 atoms, 64 k-points): 21 s on 4 vCPUs (AMD EPYC).", "Our DFT code, r²SCAN single point, 77 runs: from 7 s (20 atoms, 64 k-points) to 32 s (40 atoms, 32 k-points) on 16 vCPUs, summing to 28 min.", "Our DFT code, r²SCAN DFPT permittivity and Born charges with their ground state (20 atoms, 64 k-points, further k-points of its own for the field's response): 21 s on 16 vCPUs (AMD EPYC).", "phonopy, phonon spectrum and thermal properties from given force constants (20 atoms): 8 s on 4 vCPUs (Intel Xeon).", "phonopy, phonon density of states from given force constants (20 atoms): 2 s on 4 vCPUs (Intel Xeon).", "Together these used 7.5 vCPU-hours."]}}